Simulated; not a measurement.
{"formula": "SrCu3In3", "space_group": "Pmmn", "property": "relaxed structure and formation energy", "method": {"name": "r²SCAN", "program": "dft", "known_error": "On alloys and other crystals with few anions or none in our tests, it missed measured formation enthalpies by 0.05 eV per atom and volumes by 1.5% on average. Its competing phases and elements may have used any of our builds. Put on one zero, their energies agreed within 0.13 meV per atom in nine of ten, but about one magnetic run in fifty ended in another state."}, "notes": ["A learned potential took the relaxation's first steps, and DFT finished it. No distortion of lower symmetry was looked for, except any that an order of spins or orbitals brings, so the crystal may be unstable against one.", "The hull is built from a list of measured and predicted phases of these elements, in the same method. Most of those were relaxed by a learned potential and then loosely by DFT, which in a few left the potential's cell as it was.", "In our tests the cohesive energies of 22 transition metals missed by 0.4 eV per atom on average, and a compound carries its elements' errors in proportion.", "The states at the Fermi level are averaged over about 0.1 eV.", "A label such as Cu1 counts that element's sites, in the structure's order.", "The formation energy is relative to fcc Sr (ferromagnetic in r²SCAN, unlike the real metal; the moments lower that metal by about 8 meV per Sr atom), fcc Cu and tetragonal In.", "Our list of phases has no other structure of this formula, so none was compared."], "structure": {"origin_choice": 2, "cell": {"a": 4.355, "b": 7.563, "c": 8.647}, "sites": [["Sr", "2a", 0.25, 0.25, 0.2322], ["Cu", "2b", 0.25, 0.75, 0.4554], ["Cu", "4e", 0.25, 0.0275, 0.9285], ["In", "2b", 0.25, 0.75, 0.1278], ["In", "4e", 0.25, 0.0544, 0.622]], "relaxed_in": "r²SCAN", "before_relaxation": {"source": "a calculated one from the Open Quantum Materials Database", "space_group": "Pmmn", "origin_choice": 2, "cell": {"a": 4.374, "b": 7.626, "c": 8.732}, "sites": [["Sr", "2a", 0.25, 0.25, 0.231], ["Cu", "2b", 0.25, 0.75, 0.4551], ["Cu", "4e", 0.25, 0.0251, 0.9275], ["In", "2b", 0.25, 0.75, 0.1291], ["In", "4e", 0.25, 0.0532, 0.6223]]}}, "values": {"formation_energy_eV_per_atom": -0.224, "energy_above_hull_meV_per_atom": 71, "cohesive_energy_eV_per_atom": 3.18, "band_gap_eV": 0.0, "states_at_fermi_level_per_eV_per_atom": 0.31, "unenhanced_sommerfeld_coefficient_mJ_per_K2_per_mol_of_atoms": 0.73, "density_g_per_cm3": 7.26, "volume_Å3_per_atom": 20.34, "magnetic_order": "none", "dimensions_of_bonding": 3, "is_polar": false, "nearest_neighbours_Å": {"Cu–Cu": 2.54, "Cu–In": 2.66, "Sr–Cu": 3.12}, "neighbours": {"Sr": "8 Cu (2 at 3.12, 4 at 3.33 and 2 at 3.47 Å) and 6 In (4 at 3.41 and 2 at 3.68 Å)", "Cu1": "7 In (6 at 2.72 and 1 at 2.83 Å) and 2 Sr at 3.47 Å", "Cu2": "2 Cu at 2.54 Å, 4 In (1 at 2.66, 1 at 2.72 and 2 at 2.79 Å) and 3 Sr (1 at 3.12 and 2 at 3.33 Å)", "In1": "7 Cu (2 at 2.72, 4 at 2.79 and 1 at 2.83 Å) and 4 In at 3.41 Å", "In2": "4 Cu (1 at 2.66 and 3 at 2.72 Å), 5 In (1 at 2.96, 2 at 3.14 and 2 at 3.41 Å) and 3 Sr (2 at 3.41 and 1 at 3.68 Å)"}, "lowest_mixture_of_other_formulas": [{"formula": "SrCu7In6", "space_group": "Cmcm", "share_of_atoms": 0.5, "formation_energy_eV_per_atom": -0.191, "structure_is_from": "the Materials Project"}, {"formula": "SrIn2", "space_group": "P6_3/mmc", "share_of_atoms": 0.321, "formation_energy_eV_per_atom": -0.621, "structure_is_from": "the Materials Project"}, {"formula": "Cu", "share_of_atoms": 0.179}], "energy_above_that_mixture_meV_per_atom": 71}, "notes_on_the_results": {"notes": ["The relaxed crystal is itself among the listed phases, one built by analogy with a form of SrAu₃In₃.", "No lower state came from starting with parallel spins."]}, "run_times": {"relaxation_and_ground_state": ["The learned potential PET-MAD, first guess at the structure, which DFT may not use (14 atoms): 13 s on 4 vCPUs (Intel Xeon).", "r²SCAN single point, 4 runs (14 atoms): from 17 s (108 k-points, light settings) to 58 s (108 k-points, spin-polarised, light settings) on 4 vCPUs (Intel Xeon), summing to 2.3 min.", "r²SCAN single point (14 atoms, 320 k-points): 9 s on 16 vCPUs (AMD EPYC).", "r²SCAN relaxation, 2 runs (14 atoms): 13 s (320 k-points, 4 steps) and 14 s (144 k-points, 5 steps) on 16 vCPUs.", "r²SCAN single point with band energies (14 atoms, 168 k-points, bands at 158 k-points): 30 s on 16 vCPUs (AMD EPYC).", "Together these used 28 vCPU-minutes."]}}